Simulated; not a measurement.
{"what": "The least recoil energy that knocks TiO off a surface, as in sputtering and in the ion step of plasma atomic layer etching", "surface": "bare TiN(100), then modified (added O: 2 in the cell, or 2.8 per nm²)", "kick": "It's given to the group TiO, led by its Ti, along the outward normal. All its atoms get the same velocity, whereas a real collision usually hits one. Of a recoil of the Ti alone, only 75% would be the motion of the group as a whole, so its threshold could be quite different.", "series": "Other records change the material, its ending, the modifier, its coverage, the kicked atoms or the angle.", "method": "Born–Oppenheimer molecular dynamics in plane-wave PAW DFT, with r²SCAN in VASP, a cutoff of 400 eV and no dipole correction. It has a shifted 2×2 mesh, Gaussian smearing of 0.2 eV, whose free energy it follows, and the PAW files N, O and Ti_pv.", "search": "The kicked atoms are given one common velocity, and the rest start still, at 0 K. Velocity Verlet moves them on VASP's forces, with no thermostat and a time step that keeps each move under about 0.1 Å. As bonds stretch, the electrons are solved again from spin-polarised starts, and a lower state is taken. A trial near the threshold then goes back to about where that state became the lower. The energy that it still gains is added to the outward motion of the kicked atoms and their ligands. A trial ends once the leading atom has turned back, or has come clear, with whatever it carries, by 2.5 Å more than the covalent radii's sum and at least 4 Å, or by 0.8 Å less once it's over the whole slab and pulled by under 0.2 eV/Å. One that does neither in 1.6 ps or 700 steps, or that nears the slab's next image, counts as not leaving. One that is clear counts as leaving if it has energy to spare. That is its kinetic energy along the normal, less the binding that remains and the numerical drift of the total energy, of which a hot molecule, or one with atoms that weren't kicked, is charged only its rise's share. The binding comes from the slab and the fragment calculated apart, each neutral and as it stands. Kicks are tried until one that takes it off and one that doesn't lie within 6%. That assumes that a stronger kick never does less, which can fail where the atom runs into others or can take them with it. Where that seemed likely, a weaker kick was tried too.", "limits": "This is one site and one direction, and counts only the first flight. What leaves is taken to be neutral, and the electrons stay in their lowest state that was found. Their total spin is free to change, which a real flight may be too quick for, and would then cost more. There are no vibrations, which would spread the threshold, and no spin–orbit coupling, which would lower it for a heavy open-shell atom. It isn't the ion energy at which sputtering begins, since an ion passes on only part of its energy, and that has to be turned outwards.", "check_against_measurements": "Three thresholds in r²SCAN were checked against electron-beam damage. A threshold's largest part is the energy to free an atom, which was checked by 24 elements' cohesive energies, without zero-point or spin–orbit terms. In r²SCAN those are a mean of 0.36 eV (6%) off, and the differences between elements 0.51 eV (25%), of which 94% have the right sign. The three thresholds meet the marks that were set beforehand, and those differences miss theirs, of 20%. Neither check has a surface of this sort, so it's unchecked.", "slab": "Ti₃₂N₃₂O₂, over 71 Å². The slab was cut from the bulk crystal, with 4 atomic layers. The lowest 2 are held at the bulk's places. The modified layer is the lowest, in r²SCAN+rVV10 in our DFT code, of those that learned potentials proposed after 5,743 trial structures. A plasma leaves a layer that is less ordered, and often thicker. Its lattice is r²SCAN+rVV10's, from our DFT code. Its free atoms were relaxed in r²SCAN in VASP, to a largest force of 0.03 eV/Å.", "threshold_in_r²SCAN": {"eV": 7.29, "between_eV": [7.092, 7.482], "found": "as the middle of those two kicks, to within 2.7%", "the_Ti_leaves_just_above_it_as": "TiO", "ratio_to_the_frozen_removal_energy": 0.98}, "the_kicked_atoms": {"about": "In r²SCAN, before the kick. Bonds are judged by distance, up to 1.25 times the covalent radii's sum, but none is counted between a compound's cations, and only one for an H on a non-metal. Bader's charges scatter by about 0.1 e between like atoms.", "kicked_mass_Da": 63.9, "depth_of_the_Ti_under_the_highest_atom_Å": 1.65, "bonds_to_the_rest_Å": {"Ti–N": [2.19, 2.19, 2.2, 2.2, 2.67]}, "bonds_within_the_group_Å": {"Ti–O": [1.65]}, "Bader_charges_e": {"the_kicked_Ti": 1.93, "the_whole_group": 1.02, "mean_of_the_atoms_that_hold_it": {"N": -1.69}}}, "frozen_removal_energy": {"about": "The energy to take the kicked atoms far away with every atom frozen, theirs and the slab's, as single points on the r²SCAN structure. The slab and the free atoms are each neutral, and each the lowest that a few starting spins led to. The other methods start from r²SCAN's electronic states, and only rVV10 has long-range dispersion. Nothing relaxes, so it's more than a desorption energy.", "eV": {"r²SCAN": 7.42, "r²SCAN+rVV10": 7.74, "PBEsol": 7.95, "RPBE": 6.48}, "the_methods": "agree that it costs energy", "spread_eV": 1.46, "spread_%_of_r²SCAN's": 19.7, "moments_in_r²SCAN_μB": {"free TiO": 2, "the slab that is left": 0.0}}, "trials_in_r²SCAN": [{"kick_eV": 7.092, "outcome": "the Ti turned back", "after_fs": 260, "steps_calculated": 97, "highest_rise_of_the_group's_centre_Å": 2.91, "gained_by_changes_of_spin_state_eV": 0.01, "drift_of_the_total_energy_%_of_the_kick": -0.5}, {"kick_eV": 7.482, "outcome": "TiO leaves", "after_fs": 183, "steps_calculated": 70, "highest_rise_of_the_group's_centre_Å": 3.43, "kinetic_energy_along_the_normal_eV": 0.18, "binding_that_remains_eV": 0.2, "spare_eV": 0.03, "gained_by_changes_of_spin_state_eV": 0.02, "drift_of_the_total_energy_%_of_the_kick": -0.6}, {"kick_eV": 7.894, "outcome": "TiO leaves", "after_fs": 151, "steps_calculated": 59, "highest_rise_of_the_group's_centre_Å": 3.55, "kinetic_energy_along_the_normal_eV": 0.56, "binding_that_remains_eV": 0.22, "spare_eV": 0.38, "gained_by_changes_of_spin_state_eV": 0.02, "drift_of_the_total_energy_%_of_the_kick": -0.4}, {"kick_eV": 10.69, "outcome": "TiO leaves", "after_fs": 91, "steps_calculated": 41, "highest_rise_of_the_group's_centre_Å": 3.62, "kinetic_energy_along_the_normal_eV": 3.27, "binding_that_remains_eV": 0.2, "spare_eV": 3.11, "gained_by_changes_of_spin_state_eV": 0.07, "drift_of_the_total_energy_%_of_the_kick": -0.3}], "the_slowest_flight_that_left": {"about": "In r²SCAN, after the kick of 7.482 eV. The rise, the kinetic energy and the pull are along the normal, for the centre of mass of the kicked atoms with any ligands that hung on them, less any that have broken away. Their moment is that within the PAW spheres, which hold only part of it.", "columns": ["fs", "rise_Å", "kinetic_energy_eV", "the_cell's_potential_energy_eV", "pull_back_eV_per_Å", "moment_μB"], "rows": [[12.71, 0.59, 6.3, 1.12, 3.62, 0.0], [23.52, 1.02, 4.52, 2.75, 4.15, 0.48], [39.5, 1.54, 2.59, 4.46, 3.29, 0.79], [59.15, 2.0, 1.34, 5.82, 1.95, 0.96], [90.02, 2.52, 0.63, 6.56, 0.96, 1.08], [132.13, 3.01, 0.32, 6.78, 0.47, 1.11]], "hardest_pull_eV_per_Å": 4.49, "at_a_rise_of_Å": 0.94, "as_TiO_comes_clear": {"angle_from_the_normal_deg": 0, "kinetic_energy_of_its_sideways_motion_eV": 0.0, "kinetic_energy_of_its_rotation_and_vibration_eV": 0.0, "kinetic_energy_of_the_slab_eV": 0.32, "largest_move_of_an_atom_of_the_slab_Å": 0.24}}, "tests_of_the_method": {"The frozen removal energy in r²SCAN on a shifted 4×4 mesh": {"eV": 7.44, "difference_eV": 0.02, "difference_%": 0.2}}, "structure": {"about": "In Å, with atoms counted from 0.", "cell": [[8.449, 0.0, 0.0], [0.0, 8.449, 0.0], [0.0, 0.0, 22.5]], "symbols": ["Ti", "Ti", "Ti", "Ti", "Ti", "Ti", "Ti", "Ti", "N", "N", "N", "N", "N", "N", "N", "N", "Ti", "Ti", "Ti", "Ti", "Ti", "Ti", "Ti", "Ti", "N", "N", "N", "N", "N", "N", "N", "N", "Ti", "Ti", "Ti", "Ti", "Ti", "Ti", "Ti", "Ti", "N", "N", "N", "N", "N", "N", "N", "N", "Ti", "Ti", "Ti", "Ti", "Ti", "Ti", "Ti", "Ti", "N", "N", "N", "N", "N", "N", "N", "N", "O", "O"], "positions": [[2.112, 4.224, 2.0], [4.224, 6.336, 2.0], [2.112, 0.0, 2.0], [4.224, 2.112, 2.0], [6.336, 4.224, 2.0], [0.0, 6.336, 2.0], [6.336, 0.0, 2.0], [0.0, 2.112, 2.0], [4.224, 4.224, 2.0], [6.336, 6.336, 2.0], [4.224, 0.0, 2.0], [6.336, 2.112, 2.0], [0.0, 4.224, 2.0], [2.112, 6.336, 2.0], [0.0, 0.0, 2.0], [2.112, 2.112, 2.0], [4.224, 4.224, 4.112], [6.336, 6.336, 4.112], [4.224, 0.0, 4.112], [6.336, 2.112, 4.112], [0.0, 4.224, 4.112], [2.112, 6.336, 4.112], [0.0, 0.0, 4.112], [2.112, 2.112, 4.112], [6.336, 4.224, 4.112], [0.0, 6.336, 4.112], [6.336, 0.0, 4.112], [0.0, 2.112, 4.112], [2.112, 4.224, 4.112], [4.224, 6.336, 4.112], [2.112, 0.0, 4.112], [4.224, 2.112, 4.112], [6.392, 4.224, 6.282], [0.0, 6.282, 6.282], [6.282, 0.0, 6.282], [0.0, 2.167, 6.282], [2.057, 4.225, 6.282], [4.224, 6.392, 6.282], [2.167, 0.0, 6.282], [4.224, 2.058, 6.282], [0.0, 4.225, 6.24], [2.112, 6.337, 6.26], [0.0, 0.0, 6.3], [2.112, 2.112, 6.26], [4.224, 4.225, 6.3], [6.337, 6.337, 6.26], [4.225, 0.0, 6.24], [6.337, 2.112, 6.259], [-0.001, 4.223, 8.911], [2.112, 6.336, 8.297], [0.0, 0.0, 8.292], [2.113, 2.112, 8.297], [4.224, 4.225, 8.292], [6.337, 6.337, 8.297], [4.223, -0.002, 8.911], [6.336, 2.112, 8.297], [2.134, 4.224, 8.395], [4.224, 6.314, 8.394], [2.09, 0.0, 8.394], [4.224, 2.134, 8.395], [6.314, 4.224, 8.394], [0.0, 6.358, 8.395], [6.358, 0.0, 8.395], [0.0, 2.09, 8.394], [-0.004, 4.22, 10.56], [4.22, 8.445, 10.56]], "held_atoms": [0, 1, 2, 3, 4, 5, 6, 7, 8, 9, 10, 11, 12, 13, 14, 15, 16, 17, 18, 19, 20, 21, 22, 23, 24, 25, 26, 27, 28, 29, 30, 31], "kicked_atoms": [48, 64], "direction_of_the_kick": [0, 0, 1], "moves_of_over_0.2_Å_by_the_end_of_the_trial_at_7.482_eV": {"Ti 48": [0.0, 0.0, 3.44], "Ti 54": [0.0, 0.0, 0.24], "O 64": [0.0, 0.0, 3.42], "O 65": [0.0, 0.0, 0.24]}}, "run_times": ["r²SCAN relaxation in VASP (66 atoms): 907 s on 32 vCPUs (Intel Xeon).", "single point in VASP (r²SCAN), 7 runs (64 to 66 atoms): 253 to 761 s each on 32 vCPUs (AMD EPYC, Intel Xeon).", "single points of a free atom or molecule in VASP, in several spin states (r²SCAN), 4 runs (2 atoms): 113 to 247 s each on 16 vCPUs (AMD EPYC, Intel Xeon).", "a leg of a r²SCAN trajectory in VASP, 8 runs (66 atoms): 2,425 to 4,822 s each on 32 vCPUs (AMD EPYC, Intel Xeon).", "single points in VASP (r²SCAN, r²SCAN+rVV10, PBEsol, RPBE), 2 runs (64 to 66 atoms): 316 to 357 s each on 32 vCPUs (AMD EPYC).", "single points of a free atom or molecule in VASP, in several spin states (r²SCAN, r²SCAN+rVV10, PBEsol, RPBE) (2 atoms): 368 s on 16 vCPUs (AMD EPYC).", "r²SCAN single point in VASP, with Bader's charges by critic2 (66 atoms): 194 s on 32 vCPUs (AMD EPYC)."]}